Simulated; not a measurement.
{"formula": "MgTe", "space_group": "P6_3mc", "property": "relaxed structure and ground state", "method": {"name": "r²SCAN", "program": "dft", "spin_orbit_shift_from": {"band gap": "r²SCAN+SOC", "formation energy": "r²SCAN+SOC"}, "in_general": "The crystal is relaxed with density functional theory in a plane-wave PAW code, using r²SCAN, a meta-GGA functional, with spin. DFT starts from a learned potential's guess (PET-MAD or PET-OMat) where that lies near the starting structure, and from the starting structure too where the guess goes far. A few collinear magnetic orders are tried wherever a moment survives, and the relaxation keeps the starting symmetry unless such an order lowers it. All this is at 0 K, for perfectly ordered crystals, without zero-point energy, spin–orbit coupling, a Hubbard U or long-range dispersion forces."}, "values": {"volume_Å3_per_atom": 33.82, "density_g_per_cm3": 3.73, "formation_energy_eV_per_atom": -1.061, "cohesive_energy_eV_per_atom": 3.05, "band_gap_eV": 3.16, "least_direct_gap_eV": 3.16, "formation_energy_with_spin_orbit_eV_per_atom": -1.051, "band_gap_with_spin_orbit_eV": 2.9, "magnetic_order": "none"}, "structure": {"cell": {"a": 4.578, "c": 7.453}, "sites": [["Mg", "2b", "1/3", "2/3", 0], ["Te", "2b", "1/3", "2/3", 0.3763]], "relaxed_in": "r²SCAN", "starting_structure": "a measured one from the Crystallography Open Database", "before_relaxation": {"space_group": "P6_3mc", "cell": {"a": 4.54, "c": 7.395}, "sites": [["Mg", "2b", "1/3", "2/3", 0], ["Te", "2b", "1/3", "2/3", 0.37]]}}, "measured": ["Measured at an unlisted temperature: a = 4.540 Å and c = 7.395 Å (Klemm and Wahl, Zeitschrift für anorganische und allgemeine Chemie 266, 289, 1951; COD 1538744). The relaxed volume is 2.5% larger. In the measured cell, the relaxed fractional coordinates put every atom within 0.03 Å of its measured place."], "notes_on_the_results": {"notes": ["Relaxed MgTe: space group P6_3mc, 4 atoms in the primitive cell, 33.82 Å³ per atom, 3.73 g/cm³", "Neighbours: Mg has 4 Te at 2.80 Å [MgTe₄ tetrahedron]. Te has 4 Mg at 2.80 Å.", "Formation energy: −1.061 eV per atom, from hcp Mg (space group P6_3/mmc) and trigonal Te (space group P3_121).", "Magnetism: no moments survive from a start with parallel spins.", "Band gap (r²SCAN): 3.16 eV, direct, at Γ.", "Band gap in r²SCAN, with spin–orbit coupling: 2.90 eV, against 3.16 eV without it. With it the gap is direct, or nearly so.", "In r²SCAN the coupling raises the formation energy by 0.010 eV per atom, to −1.051."]}, "run_times": {"this_calculation": ["r²SCAN single point, 3 runs (4 atoms): from 2 s (75 k-points) to 5 s (75 k-points, spin-polarised) on 4 vCPUs (AMD EPYC), summing to 10 s.", "r²SCAN relaxation (4 atoms, 75 k-points, 4 steps): 4 s on 4 vCPUs (AMD EPYC).", "r²SCAN single point with band energies, 2 runs (4 atoms, 75 k-points): 2 s (bands at 3 k-points) and 5 s (bands at 60 k-points) on 4 vCPUs (AMD EPYC).", "r²SCAN+SOC single point with band energies (4 atoms, 75 k-points, bands at 9 k-points): 9 s on 4 vCPUs (AMD EPYC).", "r²SCAN+SOC single point with band energies (4 atoms, 75 k-points, with a search for the band edges over many further k-points): 10 s on 16 vCPUs (AMD EPYC).", "Together these used 4.7 vCPU-minutes."]}}